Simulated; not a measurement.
{"formula": "Cs2GeS4", "space_group": "C2/m", "property": "effective masses", "method": {"name": "r²SCAN+rVV10 without spin–orbit coupling or phonons, as the bare bands' conductivity masses, averaged over each edge's carriers at 300 K", "program": "The DFT code and BoltzTraP2 26.3.1", "known_error": "In our tests against HSE06 with spin–orbit coupling, r²SCAN's mean masses were 8% off for the electrons of 12 semiconductors and 13% off for the holes of nine, which were mostly too light."}, "notes": ["A carrier's mass is the harmonic mean over directions.", "The distance to the next band is the least at one k-point, among the states within 0.1 eV of the edge.", "Coordinates of k are in the reciprocal axes of the conventional cell.", "The remaining notes are on the crystal's structure and ground state.", "The gap in r²SCAN+rVV10 is typically 20 to 30% too narrow, by our tests."], "caution": "The crystal's structure or ground state is in some doubt; see the notes after the results.", "values": {"electron_mass_mₑ": 1.1, "electron_masses_by_direction_mₑ": {"along b": 0.52, "at 14° from the normal to the ab plane": 1.7, "at 14° from a": 3.2}, "electron_density_of_states_mass_mₑ": 2.0, "effective_density_of_conduction_states_at_300_K_per_cm3": 7.1e+19, "conduction_bottom_at": "near k = (0.59, 0, −0.68)", "distance_to_the_next_conduction_band_eV": 0.14, "hole_mass_mₑ": 1.2, "hole_masses_by_direction_mₑ": {"along b": 0.47, "along a": 2.9, "normal to the ab plane": 41}, "hole_density_of_states_mass_mₑ": 2.4, "effective_density_of_valence_states_at_300_K_per_cm3": 9.3e+19, "valence_top_at": "zone-boundary point k = (1, 0, 0)", "distance_to_the_next_valence_band_eV": 0.21}, "structure": {"cell": {"a": 14.688, "b": 7.335, "c": 9.768, "beta": 122.42}, "sites": [["Cs", "4i", 0.0841, 0, 0.3493], ["Cs", "4i", 0.336, 0, 0.2122], ["Ge", "4i", 0.3427, 0, 0.7968], ["S", "4i", 0.1858, 0, 0.765], ["S", "4i", 0.3744, 0, 0.6067], ["S", "8j", 0.0795, 0.2559, 0.0306]], "relaxed_in": "r²SCAN+rVV10", "starting_structure": "a measured one from the Crystallography Open Database"}, "ground_state": {"method": "r²SCAN+rVV10", "program": "dft", "energy_above_hull_meV_per_atom": 0, "magnetic_order": "none"}, "notes_on_the_results": {"notes": ["The remaining notes are on the crystal's structure and ground state.", "Learned potentials relaxed some other structures of this formula and put them higher, and DFT didn't calculate them, so one may still be lower."]}, "run_times": {"this_property": ["r²SCAN+rVV10 single point with band energies, 5 runs (14 atoms, 3×3×3 k-mesh): from 8 s (bands at 37 k-points) to 19 s (bands at 320 k-points) on 16 vCPUs (AMD EPYC), summing to 77 s.", "r²SCAN+rVV10 single point with band energies (14 atoms, 3×3×3 k-mesh, bands at 1 k-point): 13 s on 4 vCPUs (AMD EPYC).", "BoltzTraP2, band interpolation and Boltzmann transport (14 atoms, 6 bands, 457 irreducible k-points): 5 s on 4 vCPUs (AMD EPYC).", "Together these used 22 vCPU-minutes."]}}